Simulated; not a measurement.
{"formula": "Cu2MoSe4", "space_group": "P-42m", "property": "refractive index and optical absorption", "method": {"name": "r²SCAN+rVV10 by independent particles, moved to HSE06's gap, without excitons, local fields, phonons or spin–orbit coupling", "program": "dft", "known_error": "In our tests on 54 crystals with direct gaps over 1.2 eV, it missed the refractive index measured below the gap by 3% on average, while Abbe numbers were about a quarter too high, and absorption near the edge was often only half the measured."}, "notes": ["Local fields would lower the index and the absorption most for light polarised perpendicular to its layers. In our tests on four layered semiconductors, that index less the one within the layers was 0.2 to 0.6 too high, so a large birefringence may be half the real one, and a small one many times too small or of the wrong sign.", "The onsets share the error of HSE06's gap. In our tests on nine compounds of Cu with an early transition metal, HSE06 was usually too wide, by 0.3 eV on average, and in two such oxides of Ag it was within 0.25.", "The remaining notes are on the crystal's structure and ground state.", "r²SCAN+rVV10 puts Cu's and Ag's filled d levels too high, so such a compound's gap is typically 0.6 to 1.1 eV too narrow, and can close."], "caution": "Some of these results are doubtful; see the notes after them.", "values": {"refractive_index_at_long_wavelengths": 2.91, "electronic_permittivity": 8.47, "refractive_index_at_589_nm": 3.65, "refractive_index_at_589_nm_by_polarisation": {"across c": 3.78, "along c": 3.37}, "birefringence_at_long_wavelengths": 0.249, "birefringence_at_589_nm": 0.416, "abbe_number": null, "onset_of_direct_absorption_at_1_per_μm_eV": 1.95, "onset_above_band_gap_eV": 0.59, "onset_of_direct_absorption_at_10_per_μm_eV": 2.37, "direct_absorption_at_589_nm_per_μm": 4.3, "efficiency_of_an_ideal_solar_cell_0.5_μm_thick_by_direct_absorption_percent": 15.8}, "structure": {"cell": {"a": 5.497, "c": 5.48}, "sites": [["Cu", "2e", 0.5, 0, 0], ["Mo", "1a", 0, 0, 0], ["Se", "4n", 0.2441, 0.2441, 0.2566]], "relaxed_in": "r²SCAN+rVV10", "starting_structure": "a calculated one from the Alexandria database"}, "ground_state": {"method": "r²SCAN+rVV10", "program": "dft", "energy_above_hull_meV_per_atom": 45, "magnetic_order": "none"}, "notes_on_the_results": {"notes": ["Every transition is moved up by 0.59 eV, which makes the least direct gap 1.81 eV, as in HSE06. The band gap in HSE06 is 1.35 eV, and without phonons nothing is absorbed between the two.", "The transition across r²SCAN+rVV10's least direct gap, at M, is forbidden or nearly so: its Kane energy 2|p|²/m is under 0.01 eV. The first transition at that point whose mean Kane energy is 1 eV or more lies 2.21 eV higher.", "Some polarisation reaches 1 per μm at 1.90 eV, and at 1.98 eV all of them do, a spread of 0.08 eV. By axis, it is first reached at 1.98 eV across c and 1.90 eV along c.", "Up to 9 eV, the mean ε₂, smoothed by 0.1 eV, has peaks of 11 at 2.6 eV, 9.3 at 4.0 eV and 4.9 at 7.4 eV.", "Light of 589 nm lies above the direct gap, so the index there is the real part of a complex one, which we haven't tested and which can change fast with the wavelength. The mean index rises by 0.4842 from 656 to 486 nm, for an Abbe number of 5.5, which doesn't count, since the crystal absorbs at or near those wavelengths.", "Sunlight (AM1.5G) offers 34.6 mA/cm² above the band gap of 1.35 eV, of which a film 500 nm thick on a mirror, with no reflection at its front, absorbs 16.5 by direct transitions. With only the radiative loss of a perfect absorber with that gap, a film's efficiency would be 15.8%. With so indirect a gap a real film also absorbs with a phonon's help, as silicon does, and could be far more efficient.", "The remaining notes are on the crystal's structure and ground state.", "Another structure of this formula, one built by analogy with a form of Cu₂WSe₄, in space group I-42m, lies 8 meV per atom below the crystal."]}, "run_times": {"this_property": ["HSE06 single point with band energies (7 atoms, 5×5×5 k-mesh, bands at 8 k-points): 30 s on 16 vCPUs (AMD EPYC).", "r²SCAN+rVV10 single point with independent-particle optics (7 atoms, 200 k-points, 100-point k-mesh for the optics, 95 bands, k·p interpolation between the k-points): 62 s on 4 vCPUs (AMD EPYC).", "r²SCAN+rVV10 single point with independent-particle optics (7 atoms, 200 k-points, 1 k-point for the optics, 16 empty bands): 28 s on 4 vCPUs (AMD EPYC).", "Together these used 14 vCPU-minutes."]}}